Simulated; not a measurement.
{"formula": "ZrBeCd", "space_group": "Cmcm", "property": "optical response and colour of a metal", "method": {"name": "r²SCAN", "program": "dft", "known_error": "In our tests on 21 metals, its reflectance near 633 nm missed the measured one by 4 percentage points in the median, but by 19 to 28 in copper, TiN and AuAl₂, and in an earlier test by 38 in VN."}, "notes": ["The spectrum is that of independent particles, without local fields or spin–orbit coupling. The free electrons' damping isn't calculated, but taken as 0.1 eV. The transitions between bands are smeared by 0.1 eV, and their lifetimes, which would smooth peaks and dips, are left out.", "A reflectance is a flat surface's at normal incidence, and the colour is that of its mirror reflection in daylight. They and ε are means over polarisations. The film is free-standing and has that mean ε, and the sunlight is AM1.5G. The sphere is far smaller than the wavelength, and a value for a range is a mean over photon energy.", "The lowest plasmon is taken as the first energy at which ε₁ rises through zero with an ε₂ under 2, or under 5 if that zero is sharp. The strongest peak of energy loss can lie far higher. Over 8 eV ε₁ often grazes zero, so the plasmon can be many eV wide, and another zero could have counted. Its energy hasn't been tested against measurement."], "values": {"unscreened_plasma_energy_of_free_electrons_eV": 3.36, "least_unscreened_plasma_energy_over_polarisations_eV": 1.95, "polarisation_of_plasmon_and_onset": "along a", "lowest_plasmon_eV": 14.21, "interband_onset_eV": null, "reflectance_percent": {"450 nm": 65, "550 nm": 65, "633 nm": 61, "650 nm": 60}, "permittivity_at_633_nm": {"ε1": 3.3, "ε2": 36}, "interband_ε2": {"0.5 eV": 24, "0.75 eV": 22, "1 eV": 26, "1.25 eV": 27, "1.5 eV": 32, "2 eV": 35, "3 eV": 12, "5 eV": 6.8}, "colour_CIELAB": {"L*": 84, "a*": -3, "b*": -1, "C*": 3}, "sunlight_absorbed_by_an_opaque_piece_percent": 40, "daylight_through_a_10_nm_film_percent": 13, "width_of_hyperbolic_range_eV": 0.0, "absorption_of_a_small_sphere_in_water_um2_per_um3": {"400 to 700 nm": 12, "700 to 1350 nm": 3.5}, "mean_interband_ε2_from_800_to_2500_nm": 26}, "structure": {"cell": {"a": 3.797, "b": 15.697, "c": 3.506}, "sites": [["Zr", "4c", 0, 0.0837, 0.25], ["Be", "4c", 0, 0.4623, 0.25], ["Cd", "4c", 0, 0.2981, 0.25]], "relaxed_in": "r²SCAN", "starting_structure": "a calculated one from the Open Quantum Materials Database"}, "ground_state": {"method": "r²SCAN", "program": "dft", "energy_above_hull_meV_per_atom": 7, "magnetic_order": "none"}, "notes_on_the_results": {"notes": ["The free electrons' plasma energy is 3.36 eV (4.2 along a, 1.9 along b and 3.5 along c). The plasmon is given for light polarised along a, where the crystal conducts best. That polarisation's ε₁ first rises through zero at 0.88 eV, but with an ε₂ of 16 that is too damped to count as a plasmon. The lowest zero that is sharp, or has little loss, is the plasmon at 14.21 eV.", "Up to 8 eV, the mean ε₂ of the transitions between bands has local peaks of 36 at 1.9 eV and 8.0 at 4.5 eV. For light polarised along a, the ε₂ of the transitions between bands is already over 1 at 0.3 eV, the lowest energy that is looked at, so no onset is given. A clear window, in which it stays under 1 just above the plasmon, is looked for only where the plasmon lies under 5 eV.", "At 633 nm, depending on the polarisation, it reflects 58% along a, 63% along b and 62% along c, a contrast of 5 points.", "The absorption of a small sphere of it in water has no strong, clear peak between 0.5 and 5 eV, but rises to 66 μm² per μm³ by 5 eV. The sphere's plasmon needs ε₁ near −3.5 and a small ε₂.", "From 4.82 eV to 5.78 eV, ε₁ is negative for one polarisation and positive for another, and that is the widest of several such stretches. But to count as hyperbolic it has to be larger in size than ε₂ in both, and no such range is 0.05 eV wide. Within that stretch it comes nearest at 5.48 eV, where ε is −2.4 + 5.4i along a, 2.8 + 7.5i along b and −2.2 + 7.1i along c."]}, "run_times": {"this_property": ["r²SCAN single point with independent-particle optics (6 atoms, 540 k-points, 78 bands, k·p interpolation between the k-points): 55 s on 4 vCPUs (Intel Xeon)."]}}